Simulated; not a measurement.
{"formula": "La2CoGa", "space_group": "P2_1/m", "property": "Bader charges", "method": {"name": "r²SCAN, with Bader's analysis of the density", "program": "our DFT code", "known_error": "In our tests on over 100 crystals, our DFT code's and VASP's mean charges of an element differed by 0.01 e in the median, and by about 0.3 e at most, in perchlorates, where our DFT code's match a calculation with all the electrons."}, "notes": ["A Bader charge is not an oxidation state: in a salt it's usually smaller, and in an alloy it also counts how the atoms share the space.", "Our own script averages the atoms' charges, and gives any maximum of the density on a bond between two like atoms of a non-metal or metalloid to those atoms.", "Electrons between the atoms, as in an electride, count as an atom's unless the density has a maximum there.", "The remaining notes are on the crystal's structure and ground state.", "r²SCAN puts the magnetic metals Cr, Fe and Co too low in energy beside many of their compounds, so one that has been made can seem unstable, most of all where that element is among its competing phases.", "A non-collinear magnetic order, of which none was calculated, may be lower.", "r²SCAN can give a metal moments that are too large, or that the real one lacks, and can choose the wrong order."], "structure": {"cell": {"a": 6.252, "b": 3.753, "c": 9.106, "beta": 107.93}, "sites": [["La", "2e", 0.2044, 0.25, 0.4113], ["La", "2e", 0.7281, 0.25, 0.9427], ["Co", "2e", 0.1167, 0.25, 0.7903], ["Ga", "2e", 0.6681, 0.25, 0.2828]], "relaxed_in": "r²SCAN", "starting_structure": "a guess, made by putting other elements into a known structure and scaling its cell"}, "values": {"mean_charges_e": {"La": 1.07, "Co": -1.11, "Ga": -1.02}, "mean_basin_volumes_Å3": {"La": 26.2, "Co": 22.6, "Ga": 26.7}}, "ground_state": {"method": "r²SCAN", "program": "our DFT code", "energy_above_hull_meV_per_atom": 138, "magnetic_order": "antiferromagnetic"}, "run_times": {"this_property": ["Our DFT code, r²SCAN single point with Bader charges (16 atoms, 216 k-points, spin-polarised): 99 s on 16 vCPUs (AMD EPYC)."]}}